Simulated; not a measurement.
{"formula": "USi2", "space_group": "I4_1/amd", "property": "an error bar on a formation energy", "method": {"name": "BEEF-vdW's ensemble, starting from the crystal as relaxed in r²SCAN", "program": "VASP 6.6.1", "settings": {"compare": "elements"}, "run_in": "BEEF-vdW", "as_run": ["Energies in BEEF-vdW, by VASP. Each spread is one standard deviation over its ensemble of functionals, with the structures and densities held.", "The crystal was relaxed again in BEEF-vdW, from its ground state's magnetic order, and its volume fell by 2.1%."], "by_quantity": ["formation energy: BEEF-vdW, with its ensemble's spread"], "in_general": "The crystal, its elements and competing phases are relaxed in BEEF-vdW, which has an ensemble of variants (Wellendorff et al., 2012). All variants are GGAs with the same dispersion, so their spread misses shared errors. Of our 124 nonmagnetic compounds, 65% had a measured enthalpy within one spread. BEEF-vdW's formation enthalpies averaged 0.18 eV per atom too shallow for insulators, 0.12 for carbides, nitrides and borides, and about right for intermetallics. VASP gives the energies, their parts, forces and stresses, and ASE makes the ensemble's members from the parts. Our own scripts step the structures to their minima, take differences between phases, and work out the members' spread and shares.", "caveats": ["Real samples usually lack some of their Si. This is the ideal structure, with none missing."]}, "notes": ["Energies in BEEF-vdW, by VASP. Each spread is one standard deviation over its ensemble of functionals, with the structures and densities held.", "It wasn't set against any competing phase.", "All the ensemble's functionals are GGAs, so its spread leaves out what a U or exact exchange would do to d or f electrons with moments. Our 124 test compounds had no moments."], "structure": {"origin_choice": 2, "cell": {"a": 3.949, "c": 14.396}, "sites": [["U", "4a", 0, 0.75, 0.125], ["Si", "8e", 0, 0.25, 0.2929]], "relaxed_in": "r²SCAN", "starting_structure": "a calculated one from the Materials Project"}, "values": {"formation_energy_in_BEEF-vdW_in_eV_per_atom": -0.396, "spread_of_the_formation_energy_over_BEEF-vdW's_ensemble_in_eV_per_atom": 0.154}, "notes_on_the_results": {"notes": ["The crystal was relaxed again in BEEF-vdW, from its ground state's magnetic order, and its volume fell by 2.1%.", "Formation energy: −0.396 eV per atom, with a spread of 0.154, from α-U (space group Cmcm) and Si (space group Fd-3m)."], "on_the_method": {"uncertainty_of_the_calculation": {"formation energy": "0.15 eV per atom"}}}, "run_times": {"this_calculation": ["VASP, BEEF-vdW single point, 2 runs (24 atoms, spin-polarised): 3.0 min (12 k-points, light settings) and 13 min (120 k-points) on 32 vCPUs (AMD EPYC).", "The learned potential PET-OMat, finite-difference Hessian to precondition DFT's relaxation (24 atoms): 14 s on 4 vCPUs (AMD EPYC).", "VASP, BEEF-vdW relaxation (24 atoms, 50 k-points, spin-polarised, 7 steps): 44 min on 32 vCPUs (AMD EPYC).", "VASP, BEEF-vdW single point with its error ensemble (24 atoms, 120 k-points, spin-polarised): 13 min on 32 vCPUs (AMD EPYC).", "VASP, BEEF-vdW single point with its error ensemble, 2 runs (2 atoms): 25 s (8×8×8 k-mesh) and 79 s (2,880 k-points) on 16 vCPUs (AMD EPYC).", "Together these used 40 vCPU-hours."]}}